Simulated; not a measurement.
{"formula": "NiWO4", "space_group": "P2/c", "property": "the optical frequencies, with the atoms that move in each", "method": {"name": "lattice dynamics at Γ, starting from the crystal as relaxed in PBE0", "program": "our DFT code", "run_in": "PBE0", "as_run": ["Our DFT code calculated the vibrations at Γ by perturbation theory in PBE0, for the relaxed crystal, in its magnetic order. The force constants come from a coarser k-mesh than usual, on which soft polar vibrations come out too soft."], "in_general": "The harmonic frequencies at the zone centre of the primitive cell are calculated in the ground state's own method and magnetic order, for a metal or an insulator. They leave out the longitudinal shift, anharmonicity and the rest of the zone, so they can't show that a crystal is stable. Against 15 or more crystals' measurements, r²SCAN's and HSE06's highest frequency was typically 2 or 3% off, more if soft. Our DFT code gives the force constants, or VASP the forces on displaced atoms, from which our own scripts take them. The scripts impose the crystal's symmetry and the acoustic sum rule, and find the modes."}, "notes": ["Our DFT code calculated the vibrations at Γ by perturbation theory in PBE0, for the relaxed crystal, in its magnetic order. The force constants come from a coarser k-mesh than usual, on which soft polar vibrations come out too soft."], "structure": {"cell": {"a": 4.611, "b": 5.673, "c": 4.901, "beta": 89.97}, "sites": [["Ni", "2e", 0, 0.1592, 0.25], ["W", "2f", 0.5, 0.6799, 0.25], ["O", "4g", 0.2428, 0.1242, 0.5979], ["O", "4g", 0.2823, 0.392, 0.0674]], "relaxed_in": "PBE0", "starting_structure": "a measured one from the Crystallography Open Database"}, "values": {"lowest_optical_vibration_at_Γ_in_cm⁻¹": 96, "highest_vibration_at_Γ_without_the_longitudinal_shift_in_cm⁻¹": 917}, "notes_on_the_results": {"notes": ["Optical vibrations at Γ in cm⁻¹, each with the element that has the largest share of its kinetic energy: 96 (87% W), 152 (64% W), 173 (55% Ni), 183 (48% Ni), 202 (63% Ni), 215 (64% Ni), 217 (71% O), 219 (79% Ni), 222 (69% Ni), 264 (75% O), 282 (85% O), 290 (40% Ni), 303 (70% O), 314 (97% O), 331 (93% O), 339 (88% O), 353 (96% O), 368 (98% O), 380 (91% O), 429 (98% O), 449 (100% O), 456 (97% O), 514 (96% O), 516 (99% O), 556 (99% O), 558 (89% O), 670 (97% O), 676 (96% O), 710 (96% O), 749 (90% O), 777 (92% O), 884 (99% O), 917 (97% O). In a polar crystal these are the transverse frequencies.", "Each element's frequency in cm⁻¹, if one of its atoms moved in every primitive cell, all in step, with the other atoms held, as a root mean square over sites and directions: Ni 215, W 253 and O 527. The root mean square of all the frequencies at Γ, with the three acoustic ones as zero, is 451 cm⁻¹."]}, "run_times": {"this_calculation": ["Our DFT code, PBE0 DFPT Γ-point phonons with their ground state (24 atoms, 18 k-points, spin-polarised): 61 min on 32 vCPUs (Intel Xeon)."]}}